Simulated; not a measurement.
{"property": "how strain changes a point defect's energies", "host": "B2 RuAl", "formula": "RuAl", "defect": "Cu on a site of Al", "symbol": "Cu_Al", "method": "Plane-wave PAW DFT, in a supercell of 128 sites with 6×6×6 k-points, Methfessel–Paxton smearing of 0.2 eV and the defect's own symmetry, at 0 K and without vibrations, dispersion or spin–orbit coupling. It started on that site and was rattled and relaxed, and no other site was searched. PBEsol relaxed the atoms to 0.005 eV/Å without strain, and to 0.01 at each strain of the series. r²SCAN and RPBE each moved the atoms again, without strain. Each method has its own lattice and elastic constants, and its cutoff's middle is 390 eV in PBEsol, 450 eV in r²SCAN and 390 eV in RPBE. Each relaxed cell was searched for lower electronic states of that symmetry. A strained one starts from the unstrained structure and magnetic order, so another form may come lower under strain. Dipoles come from the stress less the perfect supercell's, averaged over the defect's own symmetry.", "known_error": "On about 4×4×4 k-points the main method (PBEsol, or RPBE in Fe, Co and Ni) missed 63 measured volumes of solutes and vacancies in elemental metals by just over 25% of their mean size on average, with every clear sign right, which narrowly fails a mark that was set beforehand. It was worst in iron and for both vacancies that were checked, whose contractions came out about twice the measured ones. No compound was checked. The series' departures from straight lines depend on the k-mesh, and are unsure.", "definitions": "Strain and stress are positive in tension. The conventional cell's a lies along x and its b in the plane of x and y, and tensors are listed as xx, yy, zz, yz, xz and xy. The elastic dipole is minus the formation energy's slope in the strain, with the atoms' chemical potentials fixed. The relaxation volume is that energy's slope in the pressure, where 1 Å³ is 6.24 meV/GPa. It's the crystal's change of volume at a fixed number of sites. An atom's listed neighbours are only its nearest, and may leave out bonds that are over about a tenth longer. Under biaxial strain the crystal is a film on the named plane with a free face, and under uniaxial stress a bar along the named direction with free sides, both by linear elasticity.", "notes": [], "host_crystal": {"space_group": "Pm-3m", "a_b_c_Å": {"PBEsol": [2.976, 2.976, 2.976], "r²SCAN": [2.983, 2.983, 2.983], "RPBE": [3.021, 3.021, 3.021]}, "volume_per_atom_Å3": {"PBEsol": 13.18, "r²SCAN": 13.27, "RPBE": 13.79}, "bulk_modulus_GPa": {"PBEsol": 219, "r²SCAN": 221, "RPBE": 194}, "elastic_constants_in_PBEsol_GPa": {"C11": 337, "C12": 160, "C44": 136}}, "structure_in_PBEsol": {"point_group_within_0.04_Å": "m-3m", "in_words": "One Cu has 8 Ru at 2.55 Å, and lies on a site of Al, which in the perfect crystal has 8 neighbours at a mean 2.58 Å.", "nearest_atoms_Å": ["Cu 0.00 0.00 0.00", "Ru -1.47 -1.47 -1.47", "Ru -1.47 -1.47 1.47", "Ru 1.47 -1.47 -1.47", "Ru 1.47 -1.47 1.47", "Ru -1.47 1.47 -1.47", "Ru 1.47 1.47 -1.47", "Ru -1.47 1.47 1.47", "Ru 1.47 1.47 1.47"]}, "Bader_charges_and_volumes_in_PBEsol": "Cu +0.03 e and 10.6 Å³; the perfect host's Al +1.95 e and 5.3 Å³; the perfect host's Ru -1.95 e and 21.1 Å³", "elastic_dipole_eV": {"PBEsol": [-2.1, -2.1, -2.1, 0.0, 0.0, 0.0], "r²SCAN": [-1.9, -1.9, -1.9, 0.0, 0.0, 0.0], "RPBE": [-1.3, -1.3, -1.3, 0.0, 0.0, 0.0]}, "relaxation_volume_Å3": {"PBEsol": -1.5, "r²SCAN": -1.4, "RPBE": -1.0}, "slopes_of_the_formation_energy": {"meV_per_%_of_biaxial_strain": {"(0 0 1)": {"PBEsol": 22, "r²SCAN": 21, "RPBE": 13}}, "meV_per_%_of_strain_under_uniaxial_stress": {"[1 0 0]": {"PBEsol": 7, "r²SCAN": 7, "RPBE": 5}}}, "agreement_of_the_methods": "Each of the defect's volumes and slopes has 3 methods. Of the 2 that aren't close to zero, they agree on every sign, and their range is a median 35% of the largest size.", "series_in_PBEsol": {"hydrostatic_pressure": {"volume_change_%": [-1.5, 0.0, 1.5], "pressure_GPa": [3.41, 0.0, -3.17], "defect": {"change_in_formation_energy_meV": [-31, 0, 30], "mean_distance_from_Cu_to_its_8_nearest_Ru_Å": [2.54, 2.553, 2.565]}}, "biaxial_strain_on_(0 0 1)": {"strain_%": [-2.0, -1.0, 0.0, 1.0, 2.0], "stress_GPa": [-7.35, -3.56, 0.0, 3.35, 6.53], "volume_change_per_unit_strain": 1.05, "defect": {"change_in_formation_energy_meV": [-58, -25, 0, 18, 29], "mean_distance_from_Cu_to_its_8_nearest_Ru_Å": [2.537, 2.544, 2.553, 2.562, 2.572]}}, "uniaxial_stress_along_[1 0 0]": {"strain_%": [-1.0, 0.0, 1.0], "stress_GPa": [-2.4, 0.0, 2.28], "volume_change_per_unit_strain": 0.36, "defect": {"change_in_formation_energy_meV": [-9, 0, 6], "mean_distance_from_Cu_to_its_8_nearest_Ru_Å": [2.55, 2.553, 2.556]}}}, "run_times": ["PBEsol relaxation, in the DFT code (128 atoms): 26 s on 32 vCPUs (AMD EPYC).", "PBEsol relaxation and search for lower states of the perfect supercell, in the DFT code (128 atoms): 69 s on 32 vCPUs (AMD EPYC).", "PBEsol relaxation and search for lower states, in the DFT code (128 atoms): 199 s on 32 vCPUs (AMD EPYC).", "PBEsol relaxations and searches for lower states under strain of the perfect supercell, in the DFT code, 3 runs (128 atoms): 167 to 805 s each on 32 vCPUs (AMD EPYC).", "PBEsol relaxations and searches for lower states under strain, in the DFT code, 3 runs (128 atoms): 579 to 1,262 s each on 32 vCPUs (AMD EPYC).", "r²SCAN relaxation and search for lower states of the perfect supercell, in the DFT code (128 atoms): 114 s on 32 vCPUs (AMD EPYC).", "r²SCAN relaxation and search for lower states, in the DFT code (128 atoms): 394 s on 32 vCPUs (AMD EPYC).", "RPBE relaxation and search for lower states of the perfect supercell, in the DFT code (128 atoms): 80 s on 32 vCPUs (AMD EPYC).", "RPBE relaxation and search for lower states, in the DFT code (128 atoms): 258 s on 32 vCPUs (AMD EPYC)."]}